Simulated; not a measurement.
{"material": "amorphous Ge₄₉Se₃₉S₁₂", "family": "selector and phase-change alloys", "design": {"base": "Ge", "second": "S", "second_percent": 12, "third": "Se", "third_percent": 39, "fourth": null, "fourth_percent": 0}, "nominal_atomic_percent": {"Ge": 49.0, "S": 12.0, "Se": 39.0}, "method": "One cell of this glass, which learned potentials quenched from the melt and DFT then relaxed. One cell's values scatter about the glass's. The melts were cooled under a load, which was chosen to bring six trial glasses near their measured densities. So fast a quench leaves more disorder than a real glass has, and the composition may really crystallise or unmix. VASP then calculated the cells in r²SCAN+rVV10 at one k-point, without spin. A cell counts as relaxed if no force is over 0.15 eV/Å. A learned potential proposes how the ions follow a strain or a field, and directions in which it slides are pinned. That can leave one cell's modulus a fifth too high. The moduli are Voigt's averages, an upper bound. Neighbours are counted within 0.4 Å of the sum of their covalent radii but not across four-membered rings, and their means are over the atoms. The mean bond length averages each kind of bond's median. The formation energy is from the elements' crystals and molecules, whose runs had their own cutoff and k-meshes, with no correction. The electrons' responses are plain r²SCAN's. The spectrum is of independent electrons on a finer mesh, with the empty bands raised by HSE06's shift. Tauc's line is fitted where α is 100,000 to 400,000 per cm. The index is at 1550 nm, from that spectrum alone. The index leaves out the defects' absorption, below the Tauc gap or under 0.25 eV in r²SCAN. A nearly gapless cell's index can be a fifth from the others'.", "check_against_measurements": {"summary": "Against measurements on chalcogenide films and glasses, this method's mean error, and its root-mean-square error in a change, were: density 3% low and 4% (32 cases, and 1 with no value); Young's modulus 14% low and 20% (32 cases); index 7% high and 11% (18 cases); dielectric constant κ 4% high and 24% (8 cases, and 2 with no value); Tauc gap 22% low and 29% (27 cases). Over amorphous materials of all sorts, they were 1% high and 2% for 50 bond lengths, and 1% high and 13% for 53 coordination numbers. Between like materials the Tauc gap did no better than predicting no change. There were too few cases to judge dielectric constant κ. No formation energy or thermal conductivity was compared.", "properties": {"density": {"bar": "met", "least_change_taken_as_resolved": "10%"}, "Young's modulus": {"bar": "missed, with an error in a change of 20%, against a bar of 13% and 44% for predicting no change", "least_change_taken_as_resolved": "22%"}, "refractive index": {"bar": "missed, with an error in a change of 11%, against a bar of 3.5% and 22% for predicting no change", "least_change_taken_as_resolved": "13%"}, "mean bond length": {"bar": "missed, with an error in a change of 2.7% among films, against a bar of 2% and 22% for predicting no change", "least_change_taken_as_resolved": "4%"}, "mean coordination number": {"bar": "missed, with an error in a change of 13% (15% among films), against a bar of 10% and 69% for predicting no change", "least_change_taken_as_resolved": "17%"}}, "failed": {"Tauc gap, between like materials": "an error in a change of 29%, against a bar of 9% and 24% for predicting no change"}}, "atoms_in_the_cell": {"Ge": 49, "S": 12, "Se": 39}, "density_g_per_cm3": 4.594, "youngs_modulus_gpa": 30.736, "mean_coordination": 2.94, "mean_bond_length_angstrom": 2.447, "formation_energy_ev_per_atom": -0.136, "refractive_index": 3.607, "tauc_gap_ev": 0.796, "bulk_modulus_gpa": 21.085, "shear_modulus_gpa": 12.225, "hse06_gap_between_levels_at_gamma_ev": 0.623, "failures": ["It gave no response to a field. Its ε∞ was very uneven or far too large, as a level in the gap can make it, and is left out."], "structure_from_the_learned_potential": {"cubic_cell_side_angstrom": 13.62, "positions_angstrom": {"Ge": [[7.259, 3.594, 10.575], [1.797, 4.751, 7.408], [5.185, 1.83, 5.429], [4.302, 7.514, 5.542], [1.142, 10.448, 0.555], [1.993, 6.738, 5.913], [9.295, 10.779, 7.206], [0.481, 11.614, 11.943], [10.52, 6.038, 9.86], [2.434, 11.496, 8.463], [3.223, 10.998, 5.104], [10.899, 13.303, 12.872], [0.976, 0.632, 2.064], [0.757, 3.068, 12.78], [12.011, 5.466, 0.141], [0.946, 0.387, 11.382], [11.186, 9.323, 13.591], [12.701, 11.296, 3.641], [9.712, 8.684, 2.095], [2.42, 10.66, 10.78], [5.568, 3.985, 7.221], [5.867, 8.005, 7.586], [0.73, 2.735, 4.474], [12.567, 7.096, 7.408], [4.552, 12.664, 2.184], [5.123, 9.98, 13.178], [8.388, 1.663, 11.751], [2.978, 8.769, 13.533], [3.231, 5.646, 2.798], [10.555, 10.617, 4.818], [11.645, 11.88, 8.72], [5.293, 2.561, 2.948], [0.203, 11.686, 7.419], [12.044, 2.141, 5.521], [6.794, 9.953, 3.571], [0.922, 12.044, 5.102], [8.903, 5.802, 13.157], [8.433, 3.957, 4.314], [8.169, 12.189, 11.231], [8.85, 0.95, 7.216], [7.826, 5.963, 9.851], [9.288, 7.01, 5.81], [7.271, 9.121, 11.945], [0.223, 3.929, 9.133], [6.152, 5.818, 13.427], [1.687, 1.347, 9.219], [9.97, 0.586, 3.275], [3.53, 3.164, 10.519], [11.86, 3.63, 7.495]], "S": [[3.83, 10.291, 7.151], [5.944, 11.128, 1.319], [7.046, 5.83, 7.642], [2.288, 12.115, 1.817], [12.828, 1.819, 11.748], [4.994, 5.879, 4.129], [9.984, 4.093, 8.574], [1.615, 0.461, 4.347], [13.466, 3.956, 0.998], [5.435, 0.871, 1.386], [2.259, 2.939, 6.198], [7.521, 10.399, 10.051]], "Se": [[1.782, 4.716, 11.445], [5.509, 3.645, 12.267], [12.289, 13.127, 2.119], [9.826, 0.15, 10.383], [3.85, 5.07, 8.718], [13.242, 0.36, 8.169], [3.496, 13.597, 8.422], [12.201, 5.396, 5.82], [6.019, 7.135, 11.109], [13.182, 6.332, 9.552], [9.537, 1.572, 0.191], [12.934, 7.462, 13.041], [7.673, 9.011, 6.08], [6.512, 0.183, 11.646], [2.458, 1.407, 12.986], [0.61, 8.573, 6.627], [7.21, 3.732, 2.131], [10.463, 8.036, 7.831], [10.674, 4.441, 12.023], [4.223, 11.764, 11.897], [9.521, 8.024, 12.124], [3.27, 3.446, 1.981], [10.763, 3.014, 3.587], [4.996, 12.583, 4.52], [1.149, 6.128, 3.766], [3.834, 9.13, 3.765], [3.233, 6.475, 0.519], [10.173, 5.839, 1.629], [7.583, 12.488, 7.097], [9.089, 11.493, 13.264], [6.357, 2.289, 8.79], [9.138, 11.145, 2.947], [12.25, 10.653, 10.792], [7.485, 7.868, 2.303], [7.688, 1.642, 5.036], [10.906, 0.007, 5.625], [2.482, 8.339, 11.225], [13.416, 9.45, 2.281], [10.909, 8.242, 4.227]]}}, "structure_relaxed_by_dft": {"cubic_cell_side_angstrom": 13.641, "positions_angstrom": {"Ge": [[7.329, 3.6, 10.542], [1.881, 4.774, 7.375], [5.172, 1.572, 5.359], [4.343, 7.598, 5.55], [0.947, 10.236, 0.608], [2.047, 6.754, 5.915], [9.392, 10.795, 7.298], [0.19, 11.683, 12.006], [10.586, 6.081, 9.945], [2.347, 11.564, 8.511], [3.173, 11.058, 5.143], [10.948, 13.402, 12.914], [0.947, 0.503, 1.938], [0.799, 3.125, 12.744], [12.192, 5.562, 0.135], [0.933, 0.419, 11.248], [11.158, 9.487, 13.543], [12.714, 11.271, 3.707], [9.923, 8.361, 1.985], [2.236, 10.746, 10.858], [5.628, 4.036, 7.147], [5.847, 8.071, 7.639], [0.725, 2.774, 4.475], [12.556, 7.073, 7.421], [4.465, 12.654, 2.118], [5.005, 10.028, 13.178], [8.421, 1.651, 11.715], [2.913, 8.705, 13.526], [3.319, 5.661, 2.803], [10.538, 10.629, 4.889], [11.524, 11.801, 8.681], [5.313, 2.43, 2.93], [0.133, 11.932, 7.443], [12.071, 2.111, 5.503], [6.913, 9.968, 3.556], [0.903, 12.145, 5.114], [8.966, 5.803, 13.138], [8.4, 3.842, 4.428], [8.215, 12.143, 11.325], [8.888, 0.97, 7.258], [7.849, 6.029, 9.931], [9.178, 7.014, 5.83], [7.231, 9.078, 12.11], [0.235, 3.93, 8.987], [6.126, 5.789, 13.451], [1.708, 1.429, 9.102], [9.868, 0.566, 3.314], [3.546, 3.096, 10.586], [11.871, 3.622, 7.465]], "S": [[3.757, 10.337, 7.193], [5.884, 11.134, 1.301], [7.08, 5.921, 7.724], [2.272, 12.067, 1.742], [12.885, 1.966, 11.583], [5.082, 5.982, 4.124], [10.055, 4.147, 8.643], [1.589, 0.512, 4.242], [13.584, 3.996, 0.996], [5.316, 0.846, 1.277], [2.249, 2.874, 6.253], [7.531, 10.349, 10.19]], "Se": [[1.893, 4.736, 11.438], [5.562, 3.611, 12.257], [12.292, 13.045, 2.118], [9.878, 0.062, 10.414], [3.898, 5.055, 8.7], [13.275, 0.586, 8.074], [3.526, 13.626, 8.443], [12.18, 5.405, 5.805], [5.964, 7.146, 11.21], [13.158, 6.27, 9.602], [9.523, 1.644, 0.152], [13.064, 7.571, 13.066], [7.66, 9.107, 6.141], [6.554, 0.15, 11.64], [2.441, 1.41, 12.928], [0.649, 8.542, 6.738], [7.212, 3.682, 2.216], [10.432, 8.033, 7.833], [10.879, 4.502, 12.075], [4.167, 11.812, 11.84], [9.573, 8.084, 12.115], [3.305, 3.429, 2.05], [10.742, 3.032, 3.61], [5.014, 12.626, 4.473], [1.219, 6.151, 3.741], [3.734, 9.179, 3.8], [3.409, 6.424, 0.489], [10.27, 5.848, 1.638], [7.664, 12.484, 7.346], [9.157, 11.549, 13.42], [6.468, 2.332, 8.69], [9.056, 11.314, 3.142], [12.11, 10.493, 10.643], [7.581, 7.931, 2.19], [7.687, 1.452, 5.03], [10.886, 13.634, 5.624], [2.502, 8.398, 11.165], [13.491, 9.329, 2.55], [10.853, 8.233, 4.266]]}}, "run_times": ["melt and quench on a learned NEP in LAMMPS, and an anneal on PET-MAD-S 1.6, 6 runs (100 atoms): 925 to 1,633 s each on 4 vCPUs (AMD EPYC).", "r²SCAN+rVV10 relaxation in VASP, 6 runs (100 atoms): 623 to 1,367 s each on 16 vCPUs (AMD EPYC, Intel Xeon).", "r²SCAN response to a field in VASP, 4 runs (100 atoms): 2,146 to 3,378 s each on 16 vCPUs (AMD EPYC).", "r²SCAN+rVV10 force constants in VASP, 4 runs (100 atoms): 416 to 755 s each on 16 vCPUs (AMD EPYC, Intel Xeon).", "r²SCAN+rVV10 elastic constants in VASP, 6 runs (100 atoms): 882 to 4,423 s each on 16 vCPUs (AMD EPYC).", "HSE06 levels in VASP, 4 runs (100 atoms): 154 to 251 s each on 16 vCPUs (AMD EPYC).", "r²SCAN optical spectrum in VASP, 4 runs (100 atoms): 363 to 701 s each on 16 vCPUs (AMD EPYC, Intel Xeon)."]}